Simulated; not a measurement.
{"formula": "SmMoO4Cl", "space_group": "C2/m", "property": "elastic stiffness", "method": {"name": "r²SCAN, from the stresses under strains of about 1% with the atoms relaxed, at 0 K", "program": "our DFT code", "known_error": "In our tests of r²SCAN on semiconductors and insulators without moments, the bulk modulus was typically 6% from the measured one (167 crystals), and the shear modulus 4%, mostly too high (57)."}, "notes": ["The constants are the independent ones, in Voigt's notation, with x along a and y in the plane of a and b.", "The first three moduli are a polycrystal's, as Hill's means of Reuss's and Voigt's bounds, and they give the sound speeds and the Debye temperature. The hydrostatic bulk modulus is a single crystal's, in the limit of zero pressure. The minimum conductivity is Cahill's estimate of what vibrations alone would carry in the same solid fully disordered, at high temperature, and isn't the crystal's.", "An elastically stable crystal can still have unstable vibrations.", "With 4f held in the core, any softening from those electrons' order or their response to a strain is left out. In our tests on 19 such crystals of trivalent lanthanides, eight of them elements, the bulk modulus was typically 4% from the measured one.", "The remaining notes are on the crystal's structure and ground state.", "Sm is calculated as trivalent, with its 4f electrons held in the core, so their moment and levels are left out. Its PAW file is pslibrary's, regenerated with an added f projector that was set by agreement with VASP.", "Sm's empty 4f level may really lie below the conduction band, and narrow the gap.", "The gap in r²SCAN is usually too narrow, unless a real 4f level lies inside it."], "caution": "Some of these results are doubtful; see the notes after them.", "structure": {"cell": {"a": 10.383, "b": 7.38, "c": 6.918, "beta": 106.84}, "sites": [["Sm", "4i", 0.2229, 0, 0.1125], ["Mo", "4i", 0.3626, 0, 0.7324], ["O", "4i", 0.2947, 0, 0.4709], ["O", "4i", 0.4617, 0, 0.2053], ["O", "8j", 0.1969, 0.3142, 0.1513], ["Cl", "4i", 0.0104, 0, 0.7621]], "relaxed_in": "r²SCAN", "starting_structure": "a calculated one from the Materials Project"}, "values": {"bulk_modulus_GPa": 75.4, "shear_modulus_GPa": 20.7, "young_modulus_GPa": 56.8, "poisson_ratio": 0.37, "elastically_stable": true, "elastic_constants_GPa": {"C11": 137, "C12": 38.4, "C13": 63.9, "C22": 156, "C23": 29.0, "C33": 124, "C44": 11.9, "C55": 32.0, "C66": 5.1, "C15": 9.8, "C25": -4.3, "C35": -4.9, "C46": 2.8}, "density_g_per_cm3": 4.53, "hydrostatic_bulk_modulus_GPa": 75.1, "bulk_modulus_bounds_GPa": [75.1, 75.6], "shear_modulus_bounds_GPa": [12.4, 28.9], "universal_anisotropy_index": 6.6, "bulk_over_shear_modulus": 3.65, "young_moduli_along_x_y_z_GPa": [95.4, 143, 91.3], "linear_compressibilities_along_x_y_z_per_TPa": [3.6, 4.58, 5.13], "longitudinal_sound_speed_km_per_s": 4.77, "transverse_sound_speed_km_per_s": 2.14, "mean_sound_speed_km_per_s": 2.41, "debye_temperature_K": 273, "minimum_lattice_thermal_conductivity_W_per_m_K": 0.73}, "ground_state": {"method": "r²SCAN", "program": "our DFT code", "energy_above_hull_meV_per_atom": 0, "magnetic_order_without_4f_moments": "none"}, "notes_on_the_results": {"notes": ["The crystal is so anisotropic that its polycrystal's shear modulus, and what follows from that, is only a rough guide."]}, "run_times": {"this_property": ["Our DFT code, r²SCAN relaxation in a fixed cell for the elastic constants, 9 runs (14 atoms, 72 k-points): from 10 s (3 steps) to 18 s (6 steps) on 16 vCPUs (AMD EPYC), summing to 2.3 min."]}}